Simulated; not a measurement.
{"property": "binding energies and charge levels of a defect pair", "host": "3C-SiC", "formula": "SiC", "space_group": "F-43m", "defect": "Al on a site of Si next to a vacancy of Si", "symbol": "Al_Si–v_Si", "method": "The defects' values and the gaps are calculated by DFT, and not measured. The main ones are the hybrid HSE06's, with r²SCAN's beside them where those were obtained. The program is the DFT code (and for some runs version 0.2.0), a plane-wave PAW code, at 420 eV, with one mean-value k-point in each supercell. In every functional the cell is held at r²SCAN's lattice, and the host's sites and the distances between them are r²SCAN's. At each charge r²SCAN relaxed many starts in the small cell (sites, bonds made or broken, spins and random moves), and the best of those in the main cell. HSE06 then relaxed the best few at the charges that might be stable, with further starts where a carrier might settle on one atom. In the main cell the lowest states' energies add r²SCAN's change from that k-point to a 2×2×2 mesh. Charged cells have Kumagai and Oba's correction (Phys. Rev. B 89, 195205), by our own code, with the static permittivity. Band edges are the perfect crystal's in the same functional, a hybrid's from a coarse mesh plus r²SCAN's change to a fine one, and they aren't shifted to the measured gap. As a check of the size, r²SCAN's lowest structures were relaxed again in the large cell. There is no spin–orbit coupling, dispersion term or vibrational energy. Each run's spin is collinear and fixed. Open shells with no net spin were tried only on dangling bonds in a covalent crystal, or where some moments had turned over by themselves. Holes on separate anions were mostly tried only with parallel spins, so their net spin is undecided.", "known_error": "Against 60 measured levels of pairs, most of them in Si and none a deep one in an oxide, this method's HSE06 missed by 0.09 eV on average and by at most 0.42, so close levels or spins may be in the wrong order, and 14 of the 60 came out metastable or at or beyond a band's edge. Against 18 measured binding energies HSE06 missed by 0.21 eV on average and by at most 0.74, nearly always binding too strongly. Other functionals' values weren't checked against measurements. Levels in wide-gap oxides and nitrides are probably less sure, since they move with the share of exact exchange. The large cell moved about 95% of r²SCAN's levels and bindings by 0.09 eV or less, though it tends to move a layered host's further. Searching 61 defects again, with three times the random moves, found a lower state in HSE06 for 5 of them, by 0.2 to 0.5 eV, and at 7 of 183 stable charges.", "definitions": "The two parts are nearest neighbours of their kinds of site, and an interstitial lies beside its partner or on an atom beside it. A binding energy is the separate parts' energy less the pair's, so it's positive where they attract. At a fixed charge the parts share it in the cheapest way that their counted states allow, which may leave a hole (h⁺) or an electron (e⁻) to the crystal. At a given Fermi level each has its own stable charge, and electrons come and go at that level. A neutral defect is the lowest of its neutral state and its charged ones with their carriers given to the crystal, at the band's edge or self-trapped. Each charge has the lowest sites, shape and spin that were found for it, so a level may join states on unlike sites. Levels are thermodynamic. Stable charges, structures and unlabelled values are HSE06's. A level at or just beyond an edge is of a localised state, and may lie inside the real gap, above all where HSE06's is too narrow. Another functional's values are for the same charges, from its own valence band, and may lie outside its own gap. They're left out where no such state was obtained in it, or its lowest isn't counted. A state isn't counted if a carrier has over 30% of its weight spread on the far half of the atoms, so shallow, hydrogen-like levels are missing, and such a donor or acceptor shows as charged across the gap. Nor is one in which the host breaks down at an extreme charge, by joining its anions with more holes than the parts bring or by further atoms leaving their sites, though most that have a milder charge's shape do count, as do most pairs with v_O at +2. Such states weren't searched in full. A state's energy is its cell's less the perfect cell's, with its electrons exchanged at the valence band's top and no reservoir for its atoms. Its nearest atoms are in Å from its middle. An atom's moment is the spin in its share of the cell, which can be a neighbour's dangling bond's. A small v is a vacancy.", "notes_with_values_in_HSE06_unless_they_name_another_method": ["Some of these results are doubtful; see the notes after them."], "band_gap_eV": {"HSE06": 2.23, "r2SCAN": 1.71}, "binding_energies": {"at_fixed_charge": [{"reaction": "Al_Si(0) + v_Si(+1) → Al_Si–v_Si(+1)", "binding_eV": {"HSE06": 0.34}}, {"reaction": "Al_Si(0) + v_Si(0) → Al_Si–v_Si(0)", "binding_eV": {"HSE06": 0.34}}, {"reaction": "Al_Si(-1) + v_Si(0) → Al_Si–v_Si(-1)", "binding_eV": {"HSE06": -0.1, "r2SCAN": -0.13, "r2SCAN_in_the_large_cell": -0.13}}, {"reaction": "Al_Si(-1) + v_Si(-1) → Al_Si–v_Si(-2)", "binding_eV": {"HSE06": -0.52, "r2SCAN": -0.53, "r2SCAN_in_the_large_cell": -0.53}}], "by_fermi_level_in_HSE06": [{"fermi_level": "the valence band's top", "reaction": "Al_Si(0) + v_Si(+1) → Al_Si–v_Si(+1)", "binding_eV": {"HSE06": 0.34}}, {"fermi_level": "mid-gap", "reaction": "Al_Si(-1) + v_Si(0) → Al_Si–v_Si(-1)", "binding_eV": {"HSE06": -0.1}}, {"fermi_level": "the conduction band's bottom", "reaction": "Al_Si(-1) + v_Si(-1) → Al_Si–v_Si(-2)", "binding_eV": {"HSE06": -0.52}}], "between_neutral_defects_in_HSE06": {"binding_eV": {"HSE06": 0.34}, "with_their_carriers_in_the_crystal": []}}, "stable_charges_in_HSE06": [1, 0, -1, -2], "charge_transition_levels": [{"transition": "(+1/0)", "above_valence_band_eV": {"HSE06": 0.07, "r2SCAN": -0.13, "r2SCAN_in_the_large_cell": -0.13}, "below_conduction_band_in_HSE06_eV": 2.16}, {"transition": "(0/-1)", "above_valence_band_eV": {"HSE06": 0.68, "r2SCAN": 0.41, "r2SCAN_in_the_large_cell": 0.43}, "below_conduction_band_in_HSE06_eV": 1.55}, {"transition": "(-1/-2)", "above_valence_band_eV": {"HSE06": 1.81, "r2SCAN": 1.38, "r2SCAN_in_the_large_cell": 1.39}, "below_conduction_band_in_HSE06_eV": 0.42}], "parts_alone": {"Al_Si": {"stable_charges_in_HSE06": [0, -1], "charge_transition_levels": [{"transition": "(0/-1)", "above_valence_band_eV": {"HSE06": 0.24}, "below_conduction_band_in_HSE06_eV": 1.99}]}, "v_Si": {"stable_charges_in_HSE06": [1, 0, -1], "charge_transition_levels": [{"transition": "(+1/0)", "above_valence_band_eV": {"HSE06": 0.07, "r2SCAN": -0.09, "r2SCAN_in_the_large_cell": -0.05}, "below_conduction_band_in_HSE06_eV": 2.16}, {"transition": "(0/-1)", "above_valence_band_eV": {"HSE06": 1.39, "r2SCAN": 0.99, "r2SCAN_in_the_large_cell": 0.99}, "below_conduction_band_in_HSE06_eV": 0.84}]}}, "states": [{"method": "HSE06, with r²SCAN's change to the finer mesh in its energy", "charge": 1, "stable_for_fermi_levels_eV": [0.0, 0.07], "net_spin_μB": 0, "structure": "One Al lies on a 4-fold site of Si, with 4 C at 1.95 to 2.00 Å. A 4-fold site of Si is empty, 3.10 Å from the Al.", "energy_eV": {"HSE06": 744.689}, "of_which_Kumagai_Oba_correction_eV": 0.016, "nearest_atoms": ["Al 0.03 -1.10 1.10", "C 1.12 -2.24 -0.06", "C 1.12 0.06 2.24", "C -1.34 -0.10 0.10", "C -1.18 -2.22 2.22", "C -1.23 2.29 -2.29", "C 1.20 -0.13 -2.32", "C 1.20 2.32 0.13"]}, {"method": "HSE06, with r²SCAN's change to the finer mesh in its energy", "charge": 0, "stable_for_fermi_levels_eV": [0.07, 0.68], "net_spin_μB": 1, "structure": "One Al lies on a 4-fold site of Si, with 4 C at 1.95 to 2.01 Å. A 4-fold site of Si is empty, 3.10 Å from the Al. Its largest moments, in μB, are 0.69 on C, 0.69 on C and -0.60 on C. With opposed moments it may be a broken-symmetry stand-in, in which case the true spin state and the gaps to other spins may differ.", "energy_eV": {"HSE06": 744.758}, "of_which_Kumagai_Oba_correction_eV": 0, "nearest_atoms": ["Al 1.09 0.04 -1.10", "C -0.06 1.12 -2.23", "C 2.23 1.11 0.06", "C 0.14 -1.38 -0.14", "C 2.22 -1.19 -2.22", "C 0.11 1.17 2.30", "C -2.29 -1.25 2.30", "C -2.29 1.18 -0.12"], "next_state_found": {"method": "HSE06, with r²SCAN's change to the finer mesh in its energy", "higher_by_eV": {"HSE06": 0.27}, "net_spin_μB": 3, "structure": "One Al lies on a 4-fold site of Si, with 4 C at 1.94 to 2.03 Å. A 4-fold site of Si is empty, 3.09 Å from the Al. Its largest moments, in μB, are 0.75 on C, 0.75 on C, 0.75 on C and 0.10 on C."}}, {"method": "HSE06, with r²SCAN's change to the finer mesh in its energy", "charge": -1, "stable_for_fermi_levels_eV": [0.68, 1.81], "net_spin_μB": 0, "structure": "One Al lies on a 4-fold site of Si, with 4 C at 1.95 to 2.00 Å. A 4-fold site of Si is empty, 3.06 Å from the Al. Its largest moments, in μB, are -0.71 on C, 0.70 on C, 0.69 on C and -0.67 on C. With opposed moments it may be a broken-symmetry stand-in, in which case the true spin state and the gaps to other spins may differ.", "energy_eV": {"HSE06": 745.435}, "of_which_Kumagai_Oba_correction_eV": 0.256, "nearest_atoms": ["Al 1.08 0.01 -1.08", "C 0.04 -1.28 -0.05", "C -0.04 1.14 -2.24", "C 2.24 1.13 0.05", "C 2.23 -1.15 -2.23", "C -2.27 -1.23 2.28", "C -2.28 1.20 -0.13", "C 0.13 1.21 2.30"], "next_state_found": {"method": "HSE06, with r²SCAN's change to the finer mesh in its energy", "higher_by_eV": {"HSE06": 0.03}, "net_spin_μB": 2, "structure": "One Al lies on a 4-fold site of Si, with 4 C at 1.95 to 2.00 Å. A 4-fold site of Si is empty, 3.06 Å from the Al. Its largest moments, in μB, are 0.72 on C, 0.72 on C, 0.70 on C and -0.58 on C. With opposed moments it may be a broken-symmetry stand-in, in which case the true spin state and the gaps to other spins may differ."}}, {"method": "HSE06, with r²SCAN's change to the finer mesh in its energy", "charge": -2, "stable_for_fermi_levels_eV": [1.81, 2.23], "net_spin_μB": 3, "structure": "One Al lies on a 4-fold site of Si, with 4 C at 1.93 to 2.01 Å. A 4-fold site of Si is empty, 3.05 Å from the Al. Its largest moments, in μB, are 0.67 on C, 0.60 on C, 0.60 on C and 0.53 on C.", "energy_eV": {"HSE06": 747.246}, "of_which_Kumagai_Oba_correction_eV": 0.803, "nearest_atoms": ["Al -1.08 -1.08 -0.01", "C -0.05 -0.05 1.26", "C -2.25 0.04 -1.14", "C 0.04 -2.25 -1.14", "C -2.24 -2.24 1.14", "C 2.25 2.25 1.19", "C -0.11 2.26 -1.18", "C 2.26 -0.11 -1.18"], "next_state_found": {"method": "HSE06, with r²SCAN's change to the finer mesh in its energy", "higher_by_eV": {"HSE06": 0.16}, "net_spin_μB": 1, "structure": "One Al lies on a 4-fold site of Si, with 4 C at 1.93 to 2.00 Å. A 4-fold site of Si is empty, 3.06 Å from the Al. Its largest moments, in μB, are -0.73 on C, 0.54 on C, 0.54 on C and 0.47 on C. With opposed moments it may be a broken-symmetry stand-in, in which case the true spin state and the gaps to other spins may differ."}}, {"method": "HSE06, with r²SCAN's change to the finer mesh in its energy", "charge": -3, "stable_for_fermi_levels_eV": null, "net_spin_μB": 2, "structure": "One Al lies on a 4-fold site of Si, with 4 C at 1.92 to 2.01 Å. A 4-fold site of Si is empty, 3.05 Å from the Al. Its largest moments, in μB, are 0.70 on C, 0.67 on C, 0.13 on C and 0.10 on C.", "energy_eV": {"HSE06": 750.093}, "of_which_Kumagai_Oba_correction_eV": 1.624}], "search": {"charges_tried": [-3, -2, -1, 0, 1, 2, 3], "r2SCAN_relaxations_in_the_small_cell": 286, "r2SCAN_relaxations_in_the_main_cell": 48, "HSE06_relaxations": 10}, "host_crystal": {"lattice": "relaxed in r²SCAN", "primitive_cell_Å": ["2.1781 -2.1781 0.0000", "-2.1781 0.0000 -2.1781", "2.1781 2.1781 0.0000"], "atoms_Å": ["Si 0.0000 0.0000 0.0000", "C 1.0891 -1.0891 -1.0891"], "static_permittivity_in_r2SCAN_xx_yy_zz": [9.8, 9.8, 9.8], "supercells": {"small": {"atoms": 90, "nearest_image_Å": 10.2}, "main": {"atoms": 216, "nearest_image_Å": 13.1, "matrix": [[-3, 0, 3], [-3, 0, -3], [-3, -6, -3]], "k_point": [0.23, -0.23, -0.25]}, "large": {"atoms": 512, "nearest_image_Å": 17.4}}}, "notes_on_the_results": {"notes_with_values_in_HSE06_unless_they_name_another_method": ["Al_Si–v_Si(+1) is metastable: in r²SCAN the same atoms are 4.32 eV lower as another defect, which isn't counted and wasn't itself searched. There: One C lies 0.48 Å from a 4-fold site of Si, with 3 C at 1.53 Å. One Al lies on a 4-fold site of Si, with 3 C at 1.94 to 1.96 Å. A 4-fold site of C is empty, 2.36 Å from the C and 1.88 Å from the Al. Those two atoms are 3.51 Å apart.", "Al_Si–v_Si(0) is metastable: in r²SCAN the same atoms are 2.04 eV lower as another defect, which isn't counted and wasn't itself searched. There: One C lies 0.49 Å from a 4-fold site of Si, with 3 C at 1.53 to 1.58 Å. One Al lies on a 4-fold site of Si, with 4 C at 1.96 to 2.03 Å. A 4-fold site of C is empty, 2.37 Å from the C and 4.75 Å from the Al. Those two atoms are 2.69 Å apart. Its largest moments, in μB, are 0.47 on C.", "Al_Si–v_Si(-1) is metastable: in r²SCAN the same atoms are 1.03 eV lower as another defect, which isn't counted and wasn't itself searched. There: One C lies 0.59 Å from a 4-fold site of Si, with 3 C at 1.58 Å. One Al lies on a 4-fold site of Si, with 3 C at 1.95 to 1.96 Å. A 4-fold site of C is empty, 2.48 Å from the C and 1.87 Å from the Al. Those two atoms are 3.59 Å apart.", "Al_Si–v_Si(-1) has another spin within 0.1 eV, so its spin is undecided.", "In r²SCAN, at some Fermi levels, the atoms of Al_Si–v_Si are lower as another defect of charge +1, which isn't counted. There: One C lies 0.48 Å from a 4-fold site of Si, with 3 C at 1.53 Å. One Al lies on a 4-fold site of Si, with 3 C at 1.94 to 1.96 Å. A 4-fold site of C is empty, 2.36 Å from the C and 1.88 Å from the Al. Those two atoms are 3.51 Å apart.", "Al_Si(0) is at one k-point alone, with no change to the finer mesh.", "v_Si(+1) is metastable: in r²SCAN the same atoms are 2.13 eV lower as another defect, which isn't counted and wasn't itself searched. There: One C lies 0.48 Å from a 4-fold site of Si, with 3 C at 1.58 Å. A 4-fold site of C is empty, 2.36 Å from the C. Its largest moments, in μB, are 0.57 on C.", "v_Si(0) has another spin within 0.1 eV, so its spin is undecided.", "In r²SCAN, at some Fermi levels, the atoms of v_Si are lower as another defect of charge +2, which isn't counted. There: One C lies 0.48 Å from a 4-fold site of Si, with 3 C at 1.53 Å. A 4-fold site of C is empty, 2.37 Å from the C."]}, "run_times": ["search of many r²SCAN relaxations, four at a time, in the small cell, 12 runs (89 to 90 atoms): 328 to 1,809 s each on 16 vCPUs (AMD EPYC).", "r²SCAN relaxation, in the main cell, 50 runs: 40 to 396 s each on 8 vCPUs (AMD EPYC, Intel Xeon).", "HSE06 band edges, in the primitive cell (2 atoms): 6 s on 32 vCPUs (AMD EPYC).", "r²SCAN band edges, in the primitive cell, 2 runs (2 atoms): 4 to 17 s each on 32 vCPUs (AMD EPYC).", "HSE06 relaxation, in the main cell, 11 runs: 5 to 17 s each on one H100.", "r²SCAN single point, in the main cell on 2×2×2 k-points, 17 runs: 61 to 200 s each on 16 vCPUs (AMD EPYC).", "r²SCAN single point, in the main cell, 8 runs: 55 to 94 s each on 8 vCPUs (AMD EPYC, Intel Xeon).", "r²SCAN relaxation, in the large cell, 5 runs: 6 to 9 s each on one H100."]}